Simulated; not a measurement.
{"formula": "C2H6K3O8P", "space_group": "P-1", "property": "infrared spectrum", "method": {"name": "r²SCAN+rVV10, from the harmonic vibrations at Γ and the Born charges, with the response to a field in r²SCAN", "program": "dft", "known_error": "In our tests of r²SCAN on 200 measured infrared and Raman lines of 41 crystals, half of the frequencies were within 1.6% and nine in ten within 7%, soft ones worst, but no intensity was compared with a measurement."}, "notes": ["By symmetry, the optical modes are 60Ag, seen in Raman spectra alone; and 57Au, seen in infrared spectra alone.", "Only a few kinds of bond are examined in naming a mode's motion, so it may also stretch others.", "The lines are at their harmonic, transverse frequencies. Stability away from Γ wasn't calculated. Intensities are areas, averaged over directions and for a mole of the formula as it's written. A relative one has the largest as 100, and is null where symmetry forbids the line. Only the main shares of the kinetic energy are given.", "Harmonic stretches of bonds to H lie several per cent above the real ones.", "The remaining notes are on the crystal's structure and ground state.", "The gap in r²SCAN+rVV10 is typically 20 to 30% too narrow, by our tests."], "caution": "Some of these results are doubtful; see the notes after them.", "structure": {"cell": {"a": 7.179, "b": 7.369, "c": 9.238, "alpha": 86.38, "beta": 79.73, "gamma": 81.03}, "sites": [["K", "2i", 0.0545, 0.1338, 0.1643], ["K", "2i", 0.2937, 0.4645, 0.7727], ["K", "2i", 0.4179, 0.9995, 0.794], ["H", "2i", 0.0565, 0.8789, 0.4227], ["H", "2i", 0.1119, 0.6383, 0.4291], ["H", "2i", 0.227, 0.3333, 0.325], ["H", "2i", 0.3093, 0.3494, 0.0725], ["H", "2i", 0.3467, 0.2299, 0.4411], ["H", "2i", 0.4735, 0.7219, 0.9885], ["C", "2i", 0.1734, 0.7653, 0.3967], ["C", "2i", 0.3234, 0.7744, 0.4926], ["P", "2i", 0.1282, 0.6881, 0.1341], ["O", "2i", 0.0673, 0.1957, 0.8472], ["O", "2i", 0.1205, 0.4867, 0.1806], ["O", "2i", 0.2475, 0.7164, 0.983], ["O", "2i", 0.2519, 0.768, 0.2436], ["O", "2i", 0.2593, 0.7916, 0.6275], ["O", "2i", 0.2658, 0.2127, 0.3689], ["O", "2i", 0.3941, 0.2532, 0.0132], ["O", "2i", 0.4973, 0.7589, 0.4339]], "relaxed_in": "r²SCAN+rVV10", "starting_structure": "a measured one from the Crystallography Open Database"}, "values": {"infrared_active_lines": 57, "strongest_line_cm-1": 3178, "its_intensity_km_per_mol": 1806, "total_intensity_km_per_mol": 11938, "highest_polar_longitudinal_frequency_cm-1": 3578, "lines": [{"frequency_cm-1": 59, "symmetry": "Ag", "relative_intensity": null, "raman_active": true, "kinetic_energy": "O 46%, K 26%, C 19%"}, {"frequency_cm-1": 60, "symmetry": "Ag", "relative_intensity": null, "raman_active": true, "kinetic_energy": "O 43%, K 42%"}, {"frequency_cm-1": 66, "symmetry": "Au", "relative_intensity": 0, "raman_active": false, "kinetic_energy": "O 43%, K 41%"}, {"frequency_cm-1": 71, "symmetry": "Ag", "relative_intensity": null, "raman_active": true, "kinetic_energy": "O 48%, K 35%"}, {"frequency_cm-1": 79, "symmetry": "Ag", "relative_intensity": null, "raman_active": true, "kinetic_energy": "O 46%, K 33%"}, {"frequency_cm-1": 89, "symmetry": "Au", "relative_intensity": 0, "raman_active": false, "kinetic_energy": "O 46%, K 34%"}, {"frequency_cm-1": 90, "symmetry": "Ag", "relative_intensity": null, "raman_active": true, "kinetic_energy": "K 67%, O 28%"}, {"frequency_cm-1": 95, "symmetry": "Ag", "relative_intensity": null, "raman_active": true, "kinetic_energy": "K 69%, O 23%"}, {"frequency_cm-1": 104, "symmetry": "Au", "relative_intensity": 1, "raman_active": false, "kinetic_energy": "K 63%, O 30%"}, {"frequency_cm-1": 105, "symmetry": "Au", "relative_intensity": 0, "raman_active": false, "kinetic_energy": "K 46%, O 43%"}, {"frequency_cm-1": 106, "symmetry": "Ag", "relative_intensity": null, "raman_active": true, "kinetic_energy": "O 51%, K 41%"}, {"frequency_cm-1": 109, "symmetry": "Au", "relative_intensity": 0, "raman_active": false, "kinetic_energy": "O 58%, K 23%"}, {"frequency_cm-1": 112, "symmetry": "Ag", "relative_intensity": null, "raman_active": true, "kinetic_energy": "O 43%, K 34%"}, {"frequency_cm-1": 115, "symmetry": "Au", "relative_intensity": 0, "raman_active": false, "kinetic_energy": "K 76%, O 22%"}, {"frequency_cm-1": 116, "symmetry": "Ag", "relative_intensity": null, "raman_active": true, "kinetic_energy": "O 64%, K 31%"}, {"frequency_cm-1": 124, "symmetry": "Ag", "relative_intensity": null, "raman_active": true, "kinetic_energy": "O 52%, K 38%"}, {"frequency_cm-1": 128, "symmetry": "Au", "relative_intensity": 3, "raman_active": false, "kinetic_energy": "O 56%, K 32%"}, {"frequency_cm-1": 129, "symmetry": "Au", "relative_intensity": 2, "raman_active": false, "kinetic_energy": "O 48%, K 45%"}, {"frequency_cm-1": 136, "symmetry": "Ag", "relative_intensity": null, "raman_active": true, "kinetic_energy": "O 52%, K 38%"}, {"frequency_cm-1": 139, "symmetry": "Au", "relative_intensity": 1, "raman_active": false, "kinetic_energy": "K 48%, O 47%"}, {"frequency_cm-1": 141, "symmetry": "Ag", "relative_intensity": null, "raman_active": true, "kinetic_energy": "K 64%, O 29%"}, {"frequency_cm-1": 142, "symmetry": "Au", "relative_intensity": 0, "raman_active": false, "kinetic_energy": "O 62%, K 22%"}, {"frequency_cm-1": 144, "symmetry": "Ag", "relative_intensity": null, "raman_active": true, "kinetic_energy": "K 45%, O 44%"}, {"frequency_cm-1": 150, "symmetry": "Au", "relative_intensity": 0, "raman_active": false, "kinetic_energy": "K 63%, O 29%"}, {"frequency_cm-1": 150, "symmetry": "Ag", "relative_intensity": null, "raman_active": true, "kinetic_energy": "K 48%, O 44%"}, {"frequency_cm-1": 158, "symmetry": "Ag", "relative_intensity": null, "raman_active": true, "kinetic_energy": "O 43%, K 32%"}, {"frequency_cm-1": 158, "symmetry": "Au", "relative_intensity": 6, "raman_active": false, "kinetic_energy": "O 57%, K 30%"}, {"frequency_cm-1": 162, "symmetry": "Au", "relative_intensity": 4, "raman_active": false, "kinetic_energy": "K 41%, O 38%"}, {"frequency_cm-1": 165, "symmetry": "Ag", "relative_intensity": null, "raman_active": true, "kinetic_energy": "O 48%, K 40%"}, {"frequency_cm-1": 170, "symmetry": "Ag", "relative_intensity": null, "raman_active": true, "kinetic_energy": "O 46%, K 37%"}, {"frequency_cm-1": 174, "symmetry": "Ag", "relative_intensity": null, "raman_active": true, "kinetic_energy": "K 55%, O 36%"}, {"frequency_cm-1": 175, "symmetry": "Au", "relative_intensity": 4, "raman_active": false, "kinetic_energy": "K 45%, O 41%"}, {"frequency_cm-1": 182, "symmetry": "Ag", "relative_intensity": null, "raman_active": true, "kinetic_energy": "O 66%, K 25%"}, {"frequency_cm-1": 189, "symmetry": "Au", "relative_intensity": 4, "raman_active": false, "kinetic_energy": "O 63%, K 30%"}, {"frequency_cm-1": 191, "symmetry": "Au", "relative_intensity": 0, "raman_active": false, "kinetic_energy": "K 52%, O 40%"}, {"frequency_cm-1": 193, "symmetry": "Ag", "relative_intensity": null, "raman_active": true, "kinetic_energy": "O 60%, K 28%"}, {"frequency_cm-1": 195, "symmetry": "Au", "relative_intensity": 2, "raman_active": false, "kinetic_energy": "O 67%, K 21%"}, {"frequency_cm-1": 197, "symmetry": "Au", "relative_intensity": 3, "raman_active": false, "kinetic_energy": "O 62%, K 25%"}, {"frequency_cm-1": 203, "symmetry": "Ag", "relative_intensity": null, "raman_active": true, "kinetic_energy": "O 74%, K 20%", "motion": "shifts H₂O groups"}, {"frequency_cm-1": 207, "symmetry": "Au", "relative_intensity": 3, "raman_active": false, "kinetic_energy": "O 64%, K 26%"}, {"frequency_cm-1": 209, "symmetry": "Ag", "relative_intensity": null, "raman_active": true, "kinetic_energy": "O 66%"}, {"frequency_cm-1": 213, "symmetry": "Ag", "relative_intensity": null, "raman_active": true, "kinetic_energy": "O 73%, K 21%", "motion": "shifts H₂O groups"}, {"frequency_cm-1": 218, "symmetry": "Au", "relative_intensity": 1, "raman_active": false, "kinetic_energy": "O 79%"}, {"frequency_cm-1": 242, "symmetry": "Au", "relative_intensity": 1, "raman_active": false, "kinetic_energy": "O 80%", "motion": "shifts H₂O groups"}, {"frequency_cm-1": 256, "symmetry": "Ag", "relative_intensity": null, "raman_active": true, "kinetic_energy": "O 77%"}, {"frequency_cm-1": 277, "symmetry": "Ag", "relative_intensity": null, "raman_active": true, "kinetic_energy": "O 77%"}, {"frequency_cm-1": 281, "symmetry": "Au", "relative_intensity": 3, "raman_active": false, "kinetic_energy": "O 83%", "motion": "shifts H₂O groups"}, {"frequency_cm-1": 296, "symmetry": "Ag", "relative_intensity": null, "raman_active": true, "kinetic_energy": "O 77%", "motion": "bends C₂H₂PO₆ groups"}, {"frequency_cm-1": 300, "symmetry": "Au", "relative_intensity": 1, "raman_active": false, "kinetic_energy": "O 75%", "motion": "bends C₂H₂PO₆ groups"}, {"frequency_cm-1": 367, "symmetry": "Ag", "relative_intensity": null, "raman_active": true, "kinetic_energy": "O 88%", "motion": "bends C₂H₂PO₆ groups"}, {"frequency_cm-1": 379, "symmetry": "Au", "relative_intensity": 0, "raman_active": false, "kinetic_energy": "O 89%", "motion": "bends C₂H₂PO₆ groups"}, {"frequency_cm-1": 387, "symmetry": "Au", "relative_intensity": 1, "raman_active": false, "kinetic_energy": "O 92%", "motion": "bends C₂H₂PO₆ groups"}, {"frequency_cm-1": 388, "symmetry": "Ag", "relative_intensity": null, "raman_active": true, "kinetic_energy": "O 93%", "motion": "bends C₂H₂PO₆ groups"}, {"frequency_cm-1": 467, "symmetry": "Ag", "relative_intensity": null, "raman_active": true, "kinetic_energy": "O 86%", "motion": "bends C₂H₂PO₆ groups"}, {"frequency_cm-1": 467, "symmetry": "Au", "relative_intensity": 0, "raman_active": false, "kinetic_energy": "O 86%", "motion": "bends C₂H₂PO₆ groups"}, {"frequency_cm-1": 522, "symmetry": "Au", "relative_intensity": 4, "raman_active": false, "kinetic_energy": "O 72%, P 23%", "motion": "bends C₂H₂PO₆ groups"}, {"frequency_cm-1": 526, "symmetry": "Ag", "relative_intensity": null, "raman_active": true, "kinetic_energy": "O 70%, P 21%", "motion": "bends C₂H₂PO₆ groups"}, {"frequency_cm-1": 547, "symmetry": "Au", "relative_intensity": 1, "raman_active": false, "kinetic_energy": "O 62%, P 17%", "motion": "bends C₂H₂PO₆ groups"}, {"frequency_cm-1": 550, "symmetry": "Ag", "relative_intensity": null, "raman_active": true, "kinetic_energy": "O 60%, P 16%", "motion": "bends C₂H₂PO₆ groups"}, {"frequency_cm-1": 554, "symmetry": "Au", "relative_intensity": 13, "raman_active": false, "kinetic_energy": "O 62%, P 26%", "motion": "bends C₂H₂PO₆ groups"}, {"frequency_cm-1": 557, "symmetry": "Ag", "relative_intensity": null, "raman_active": true, "kinetic_energy": "O 61%, P 25%", "motion": "bends C₂H₂PO₆ groups"}, {"frequency_cm-1": 592, "symmetry": "Au", "relative_intensity": 6, "raman_active": false, "kinetic_energy": "H 36%, C 32%, O 29%", "motion": "bends C₂H₂PO₆ groups"}, {"frequency_cm-1": 593, "symmetry": "Ag", "relative_intensity": null, "raman_active": true, "kinetic_energy": "C 34%, O 31%, H 30%", "motion": "bends C₂H₂PO₆ groups"}, {"frequency_cm-1": 599, "symmetry": "Au", "relative_intensity": 8, "raman_active": false, "kinetic_energy": "H 79%", "motion": "turns H₂O groups"}, {"frequency_cm-1": 610, "symmetry": "Ag", "relative_intensity": null, "raman_active": true, "kinetic_energy": "H 81%", "motion": "turns H₂O groups"}, {"frequency_cm-1": 670, "symmetry": "Au", "relative_intensity": 12, "raman_active": false, "kinetic_energy": "H 91%", "motion": "turns H₂O groups"}, {"frequency_cm-1": 670, "symmetry": "Ag", "relative_intensity": null, "raman_active": true, "kinetic_energy": "H 62%, O 22%", "motion": "turns H₂O groups"}, {"frequency_cm-1": 683, "symmetry": "Au", "relative_intensity": 4, "raman_active": false, "kinetic_energy": "O 43%, C 29%, H 19%", "motion": "bends C₂H₂PO₆ groups"}, {"frequency_cm-1": 698, "symmetry": "Ag", "relative_intensity": null, "raman_active": true, "kinetic_energy": "H 48%, O 29%, C 18%"}, {"frequency_cm-1": 732, "symmetry": "Au", "relative_intensity": 15, "raman_active": false, "kinetic_energy": "H 95%", "motion": "turns H₂O groups"}, {"frequency_cm-1": 737, "symmetry": "Ag", "relative_intensity": null, "raman_active": true, "kinetic_energy": "H 88%", "motion": "turns H₂O groups"}, {"frequency_cm-1": 791, "symmetry": "Ag", "relative_intensity": null, "raman_active": true, "kinetic_energy": "H 64%, O 22%", "motion": "turns H₂O groups"}, {"frequency_cm-1": 794, "symmetry": "Au", "relative_intensity": 15, "raman_active": false, "kinetic_energy": "H 52%, O 30%"}, {"frequency_cm-1": 820, "symmetry": "Au", "relative_intensity": 7, "raman_active": false, "kinetic_energy": "O 42%, H 37%"}, {"frequency_cm-1": 829, "symmetry": "Ag", "relative_intensity": null, "raman_active": true, "kinetic_energy": "O 46%, H 29%"}, {"frequency_cm-1": 874, "symmetry": "Ag", "relative_intensity": null, "raman_active": true, "kinetic_energy": "H 94%", "motion": "turns H₂O groups"}, {"frequency_cm-1": 875, "symmetry": "Au", "relative_intensity": 5, "raman_active": false, "kinetic_energy": "H 94%", "motion": "turns H₂O groups"}, {"frequency_cm-1": 934, "symmetry": "Au", "relative_intensity": 4, "raman_active": false, "kinetic_energy": "H 76%, O 21%", "motion": "turns H₂O groups"}, {"frequency_cm-1": 937, "symmetry": "Au", "relative_intensity": 6, "raman_active": false, "kinetic_energy": "O 48%, C 38%", "motion": "stretches C–C"}, {"frequency_cm-1": 938, "symmetry": "Ag", "relative_intensity": null, "raman_active": true, "kinetic_energy": "O 49%, C 37%", "motion": "stretches C–C"}, {"frequency_cm-1": 941, "symmetry": "Ag", "relative_intensity": null, "raman_active": true, "kinetic_energy": "H 81%, O 17%", "motion": "turns H₂O groups"}, {"frequency_cm-1": 983, "symmetry": "Au", "relative_intensity": 20, "raman_active": false, "kinetic_energy": "O 64%, H 20%", "motion": "stretches P–O symmetrically"}, {"frequency_cm-1": 986, "symmetry": "Ag", "relative_intensity": null, "raman_active": true, "kinetic_energy": "O 67%, H 17%", "motion": "stretches P–O symmetrically"}, {"frequency_cm-1": 1009, "symmetry": "Ag", "relative_intensity": null, "raman_active": true, "kinetic_energy": "C 57%, H 33%", "motion": "bends C₂H₂PO₆ groups"}, {"frequency_cm-1": 1011, "symmetry": "Au", "relative_intensity": 0, "raman_active": false, "kinetic_energy": "C 56%, H 34%", "motion": "bends C₂H₂PO₆ groups"}, {"frequency_cm-1": 1065, "symmetry": "Au", "relative_intensity": 13, "raman_active": false, "kinetic_energy": "O 50%, C 42%", "motion": "stretches C–O"}, {"frequency_cm-1": 1073, "symmetry": "Ag", "relative_intensity": null, "raman_active": true, "kinetic_energy": "O 49%, C 44%", "motion": "stretches C–O"}, {"frequency_cm-1": 1103, "symmetry": "Ag", "relative_intensity": null, "raman_active": true, "kinetic_energy": "O 54%, P 43%", "motion": "stretches P–O antisymmetrically"}, {"frequency_cm-1": 1119, "symmetry": "Au", "relative_intensity": 42, "raman_active": false, "kinetic_energy": "O 54%, P 42%", "motion": "stretches P–O antisymmetrically"}, {"frequency_cm-1": 1135, "symmetry": "Ag", "relative_intensity": null, "raman_active": true, "kinetic_energy": "O 55%, P 44%", "motion": "stretches P–O antisymmetrically"}, {"frequency_cm-1": 1139, "symmetry": "Au", "relative_intensity": 43, "raman_active": false, "kinetic_energy": "O 55%, P 44%", "motion": "stretches P–O antisymmetrically"}, {"frequency_cm-1": 1269, "symmetry": "Au", "relative_intensity": 0, "raman_active": false, "kinetic_energy": "H 92%", "motion": "bends C₂H₂PO₆ groups"}, {"frequency_cm-1": 1272, "symmetry": "Ag", "relative_intensity": null, "raman_active": true, "kinetic_energy": "H 92%", "motion": "bends C₂H₂PO₆ groups"}, {"frequency_cm-1": 1349, "symmetry": "Au", "relative_intensity": 4, "raman_active": false, "kinetic_energy": "H 68%, C 22%", "motion": "bends C₂H₂PO₆ groups"}, {"frequency_cm-1": 1355, "symmetry": "Ag", "relative_intensity": null, "raman_active": true, "kinetic_energy": "H 69%, C 21%", "motion": "bends C₂H₂PO₆ groups"}, {"frequency_cm-1": 1419, "symmetry": "Au", "relative_intensity": 17, "raman_active": false, "kinetic_energy": "C 48%, H 28%, O 24%", "motion": "stretches C–O symmetrically"}, {"frequency_cm-1": 1419, "symmetry": "Ag", "relative_intensity": null, "raman_active": true, "kinetic_energy": "C 43%, H 36%, O 22%"}, {"frequency_cm-1": 1454, "symmetry": "Ag", "relative_intensity": null, "raman_active": true, "kinetic_energy": "H 64%, C 25%", "motion": "bends C₂H₂PO₆ groups"}, {"frequency_cm-1": 1462, "symmetry": "Au", "relative_intensity": 1, "raman_active": false, "kinetic_energy": "H 72%, C 19%", "motion": "bends C₂H₂PO₆ groups"}, {"frequency_cm-1": 1608, "symmetry": "Ag", "relative_intensity": null, "raman_active": true, "kinetic_energy": "C 71%, O 27%", "motion": "stretches C–O antisymmetrically"}, {"frequency_cm-1": 1626, "symmetry": "Au", "relative_intensity": 54, "raman_active": false, "kinetic_energy": "C 69%, O 27%", "motion": "stretches C–O antisymmetrically"}, {"frequency_cm-1": 1653, "symmetry": "Au", "relative_intensity": 1, "raman_active": false, "kinetic_energy": "H 94%", "motion": "bends H₂O groups"}, {"frequency_cm-1": 1656, "symmetry": "Ag", "relative_intensity": null, "raman_active": true, "kinetic_energy": "H 94%", "motion": "bends H₂O groups"}, {"frequency_cm-1": 1668, "symmetry": "Au", "relative_intensity": 4, "raman_active": false, "kinetic_energy": "H 94%", "motion": "bends H₂O groups"}, {"frequency_cm-1": 1678, "symmetry": "Ag", "relative_intensity": null, "raman_active": true, "kinetic_energy": "H 95%", "motion": "bends H₂O groups"}, {"frequency_cm-1": 2988, "symmetry": "Ag", "relative_intensity": null, "raman_active": true, "kinetic_energy": "H 94%", "motion": "stretches C–H"}, {"frequency_cm-1": 2989, "symmetry": "Au", "relative_intensity": 3, "raman_active": false, "kinetic_energy": "H 94%", "motion": "stretches C–H"}, {"frequency_cm-1": 3047, "symmetry": "Ag", "relative_intensity": null, "raman_active": true, "kinetic_energy": "H 91%", "motion": "stretches C–H antisymmetrically"}, {"frequency_cm-1": 3050, "symmetry": "Au", "relative_intensity": 0, "raman_active": false, "kinetic_energy": "H 91%", "motion": "stretches C–H antisymmetrically"}, {"frequency_cm-1": 3165, "symmetry": "Ag", "relative_intensity": null, "raman_active": true, "kinetic_energy": "H 93%", "motion": "stretches O–H"}, {"frequency_cm-1": 3178, "symmetry": "Au", "relative_intensity": 100, "raman_active": false, "kinetic_energy": "H 94%", "motion": "stretches O–H"}, {"frequency_cm-1": 3334, "symmetry": "Ag", "relative_intensity": null, "raman_active": true, "kinetic_energy": "H 94%", "motion": "stretches O–H"}, {"frequency_cm-1": 3335, "symmetry": "Au", "relative_intensity": 72, "raman_active": false, "kinetic_energy": "H 94%", "motion": "stretches O–H"}, {"frequency_cm-1": 3339, "symmetry": "Ag", "relative_intensity": null, "raman_active": true, "kinetic_energy": "H 94%", "motion": "stretches O–H"}, {"frequency_cm-1": 3345, "symmetry": "Au", "relative_intensity": 83, "raman_active": false, "kinetic_energy": "H 94%", "motion": "stretches O–H"}, {"frequency_cm-1": 3563, "symmetry": "Ag", "relative_intensity": null, "raman_active": true, "kinetic_energy": "H 94%", "motion": "stretches O–H"}, {"frequency_cm-1": 3563, "symmetry": "Au", "relative_intensity": 57, "raman_active": false, "kinetic_energy": "H 94%", "motion": "stretches O–H"}]}, "ground_state": {"method": "r²SCAN+rVV10", "program": "dft", "energy_above_hull_meV_per_atom": 66, "magnetic_order": "none"}, "notes_on_the_results": {"notes": ["The second strongest line, at 3345 cm⁻¹, is 83% as strong as the strongest, so a small error could make them change places.", "The Born charges, as means over directions and each element's atoms, are 1.19 for K, 0.39 for H, 1.02 for C, 3.09 for P and −1.38 for O. A line's dipole needn't follow from the mean Born charges, since their principal values run from −0.14 to 1.42 for H, from −0.16 to 2.73 for C and from −2.35 to −0.63 for O."]}, "run_times": {"this_property": ["r²SCAN+rVV10 finite-difference Γ-point phonons with their ground state (40 atoms, 24 k-points): 14 min on 16 vCPUs (Intel Xeon).", "r²SCAN DFPT permittivity and Born charges with their ground state (40 atoms, 24 k-points, further k-points of its own for the field's response): 20 s on 16 vCPUs (Intel Xeon).", "Together these used 4.0 vCPU-hours."]}}